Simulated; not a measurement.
{"formula": "C26H32Cl2N4NiO2", "space_group": "P-1", "property": "electric field gradients and quadrupole couplings", "method": {"name": "r²SCAN+rVV10", "program": "our DFT code", "known_error": "In our tests on 74 crystals, none a known magnet or with a U, 83 quadrupole couplings lay typically 10% from the measured ones, but small ones can be far off, and in four salts with nearly degenerate d orbitals Fe's Mössbauer splittings were mostly 1.6 to 3 times too large."}, "notes": ["The gradients are for atoms at rest. Vzz is the tensor's principal value of largest size. A coupling is the size of eQVzz/h, for the isotope's tabulated quadrupole moment Q (Stone, IAEA, INDC(NDS)-0833, 2021). A site's number counts its element's sites in the structure's order.", "The gradient at Ni is less sure than the known error says. In our repeats of gradients over 0.3 × 10²¹ V/m² that passed our other checks, our DFT code's and VASP's sizes differed by over a quarter at 17 of 48 sites of Ni and 12 of 44 of Ir, against 4% of all others.", "The gradients are those of the magnetic state, whose order, uneven filling of the orbitals or slight distortion can give a site a gradient or an asymmetry that the structure's symmetry forbids. Where it makes a site's atoms differ, the largest is given. An NQR line leaves out the hyperfine field of that order, which would split it.", "Our tests had no ²H, and no ¹⁴N in a molecule. Where water or a CH₃, NH₃ or NH₄ group turns, a measured coupling is an average, and can be far smaller.", "The remaining notes are on the crystal's structure and ground state.", "Without a U, the gap in r²SCAN+rVV10 of a compound with moments on an open d shell can be several times too narrow.", "r²SCAN+rVV10 can choose the wrong magnetic order, or give one to a crystal that really has none."], "caution": "Some of these results are doubtful; see the notes after them.", "structure": {"cell": {"a": 5.504, "b": 9.194, "c": 12.331, "alpha": 104.55, "beta": 92.25, "gamma": 100.9}, "sites": [["N", "2i", 0.1247, 0.7999, 0.009], ["N", "2i", 0.1769, 0.2783, 0.3188], ["H", "2i", -0.0072, 0.2356, 0.3183], ["H", "2i", 0.0651, 0.7926, 0.085], ["H", "2i", 0.0377, 0.1036, 0.4569], ["H", "2i", 0.0601, 0.8317, 0.3408], ["H", "2i", 0.0918, 0.6105, 0.4603], ["H", "2i", 0.2049, 0.3869, 0.3099], ["H", "2i", 0.2336, 0.4073, 0.7133], ["H", "2i", 0.2461, 0.1713, 0.191], ["H", "2i", 0.3142, 0.827, 0.0187], ["H", "2i", 0.3043, 0.074, 0.6144], ["H", "2i", 0.3212, 0.3787, 0.0115], ["H", "2i", 0.332, 0.8628, 0.2719], ["H", "2i", 0.3801, 0.6627, 0.8493], ["H", "2i", 0.3536, 0.5827, 0.6176], ["H", "2i", 0.4276, 0.0682, 0.1298], ["H", "2i", 0.469, 0.6325, 0.1492], ["Ni", "1a", 0, 0, 0], ["C", "2i", 0.0385, 0.6572, 0.9273], ["C", "2i", 0.1097, 0.4556, 0.7722], ["C", "2i", 0.1286, 0.6296, 0.2282], ["C", "2i", 0.1929, 0.5985, 0.8484], ["C", "2i", 0.2016, 0.4256, 0.073], ["C", "2i", 0.2202, 0.7831, 0.3121], ["C", "2i", 0.2298, 0.1647, 0.4745], ["C", "2i", 0.2834, 0.5669, 0.1502], ["C", "2i", 0.2828, 0.6743, 0.4782], ["C", "2i", 0.3238, 0.2625, 0.4093], ["C", "2i", 0.3786, 0.1491, 0.5629], ["C", "2i", 0.3768, 0.7698, 0.411], ["C", "2i", 0.4288, 0.6587, 0.5672], ["O", "2i", 0.2935, 0.1198, 0.1158], ["Cl", "2i", 0.2661, 0.0358, 0.85]], "relaxed_in": "r²SCAN+rVV10", "starting_structure": "a measured one from the Crystallography Open Database"}, "values": {"sites": {"N1": {"Vzz_1e21_V_per_m2": -6.37, "asymmetry": 0.35, "isotope": "14N", "quadrupole_coupling_size_MHz": 3.15, "highest_NQR_line_MHz": 2.63}, "N2": {"Vzz_1e21_V_per_m2": -8.33, "asymmetry": 0.22, "isotope": "14N", "quadrupole_coupling_size_MHz": 4.12, "highest_NQR_line_MHz": 3.31}, "H1": {"Vzz_1e21_V_per_m2": 3.56, "asymmetry": 0.16, "isotope": "2H", "quadrupole_coupling_size_MHz": 0.246, "highest_NQR_line_MHz": 0.194}, "H2": {"Vzz_1e21_V_per_m2": 3.44, "asymmetry": 0.13, "isotope": "2H", "quadrupole_coupling_size_MHz": 0.238, "highest_NQR_line_MHz": 0.186}, "H3": {"Vzz_1e21_V_per_m2": 2.89, "asymmetry": 0.09, "isotope": "2H", "quadrupole_coupling_size_MHz": 0.199, "highest_NQR_line_MHz": 0.154}, "H4": {"Vzz_1e21_V_per_m2": 2.75, "asymmetry": 0.02, "isotope": "2H", "quadrupole_coupling_size_MHz": 0.19, "highest_NQR_line_MHz": 0.144}, "H5": {"Vzz_1e21_V_per_m2": 2.86, "asymmetry": 0.07, "isotope": "2H", "quadrupole_coupling_size_MHz": 0.198, "highest_NQR_line_MHz": 0.151}, "H6": {"Vzz_1e21_V_per_m2": 3.57, "asymmetry": 0.15, "isotope": "2H", "quadrupole_coupling_size_MHz": 0.247, "highest_NQR_line_MHz": 0.194}, "H7": {"Vzz_1e21_V_per_m2": 2.81, "asymmetry": 0.06, "isotope": "2H", "quadrupole_coupling_size_MHz": 0.195, "highest_NQR_line_MHz": 0.149}, "H8": {"Vzz_1e21_V_per_m2": 2.74, "asymmetry": 0.15, "isotope": "2H", "quadrupole_coupling_size_MHz": 0.19, "highest_NQR_line_MHz": 0.149}, "H9": {"Vzz_1e21_V_per_m2": 3.32, "asymmetry": 0.12, "isotope": "2H", "quadrupole_coupling_size_MHz": 0.23, "highest_NQR_line_MHz": 0.179}, "H10": {"Vzz_1e21_V_per_m2": 2.81, "asymmetry": 0.08, "isotope": "2H", "quadrupole_coupling_size_MHz": 0.194, "highest_NQR_line_MHz": 0.15}, "H11": {"Vzz_1e21_V_per_m2": 2.87, "asymmetry": 0.07, "isotope": "2H", "quadrupole_coupling_size_MHz": 0.199, "highest_NQR_line_MHz": 0.152}, "H12": {"Vzz_1e21_V_per_m2": 2.67, "asymmetry": 0.04, "isotope": "2H", "quadrupole_coupling_size_MHz": 0.185, "highest_NQR_line_MHz": 0.14}, "H13": {"Vzz_1e21_V_per_m2": 2.78, "asymmetry": 0.08, "isotope": "2H", "quadrupole_coupling_size_MHz": 0.192, "highest_NQR_line_MHz": 0.148}, "H14": {"Vzz_1e21_V_per_m2": 2.89, "asymmetry": 0.09, "isotope": "2H", "quadrupole_coupling_size_MHz": 0.2, "highest_NQR_line_MHz": 0.154}, "H15": {"Vzz_1e21_V_per_m2": 3.46, "asymmetry": 0.11, "isotope": "2H", "quadrupole_coupling_size_MHz": 0.239, "highest_NQR_line_MHz": 0.186}, "H16": {"Vzz_1e21_V_per_m2": 2.82, "asymmetry": 0.06, "isotope": "2H", "quadrupole_coupling_size_MHz": 0.195, "highest_NQR_line_MHz": 0.149}, "Ni": {"Vzz_1e21_V_per_m2": 4.49, "asymmetry": 0.9, "isotope": "61Ni", "quadrupole_coupling_size_MHz": 17.6, "highest_NQR_line_MHz": 9.93}, "C1": {"Vzz_1e21_V_per_m2": -2.91, "asymmetry": 0.29}, "C2": {"Vzz_1e21_V_per_m2": 2.73, "asymmetry": 0.18}, "C3": {"Vzz_1e21_V_per_m2": 2.59, "asymmetry": 0.34}, "C4": {"Vzz_1e21_V_per_m2": 2.45, "asymmetry": 0.15}, "C5": {"Vzz_1e21_V_per_m2": 2.41, "asymmetry": 0.22}, "C6": {"Vzz_1e21_V_per_m2": -0.96, "asymmetry": 0.55}, "C7": {"Vzz_1e21_V_per_m2": 1.99, "asymmetry": 0.34}, "C8": {"Vzz_1e21_V_per_m2": 2.83, "asymmetry": 0.09}, "C9": {"Vzz_1e21_V_per_m2": 2.66, "asymmetry": 0.22}, "C10": {"Vzz_1e21_V_per_m2": -2.86, "asymmetry": 0.49}, "C11": {"Vzz_1e21_V_per_m2": 2.84, "asymmetry": 0.13}, "C12": {"Vzz_1e21_V_per_m2": 2.31, "asymmetry": 0.45}, "C13": {"Vzz_1e21_V_per_m2": 2.06, "asymmetry": 0.31}, "O": {"Vzz_1e21_V_per_m2": -13.0, "asymmetry": 0.68, "isotope": "17O", "quadrupole_coupling_size_MHz": 8.08, "highest_NQR_line_MHz": 2.25}, "Cl": {"Vzz_1e21_V_per_m2": 5.77, "asymmetry": 0.52, "Vzz_axis": "at 66° to the line to its nearest atom, an H", "isotope": "35Cl", "quadrupole_coupling_size_MHz": 11.4, "highest_NQR_line_MHz": 5.96}}}, "ground_state": {"method": "r²SCAN+rVV10", "program": "our DFT code", "energy_above_hull_meV_per_atom": 122, "magnetic_order": "ferromagnetic", "kind_of_order_is_decided_in_this_method": false}, "notes_on_the_results": {"notes": ["By Löwdin's projections, Cl's p orbital along the axis of Vzz holds 1.83 electrons, and the two across it 1.92 each on average. These counts move charge from anions to cations, so they compare only between sites with like neighbours, and to about 0.03 electron. In our tests an imbalance of under 0.2 electron followed the gradient poorly.", "Where the asymmetry is near 1, Vzz's sign and axis say little.", "The remaining notes are on the crystal's structure and ground state.", "Its volume ends 7% smaller than in the measured structure from which it began. The calculation leaves out thermal and zero-point expansion.", "The magnetic order is undecided, since the lowest states are too close to rank with confidence.", "The gap depends on the order: in r²SCAN+rVV10 and on the same k-points, another state, with opposed spins and no net moment, has a gap that is 0.08 eV wider."]}, "run_times": {"this_property": ["Our DFT code, r²SCAN+rVV10 single point with electric field gradients (67 atoms, 96 k-points, spin-polarised): 2.6 min on 16 vCPUs (Intel Xeon).", "Our DFT code, r²SCAN+rVV10 single point (67 atoms, 96 k-points, spin-polarised): 3.2 min on 16 vCPUs (AMD EPYC).", "Together these used 94 vCPU-minutes."]}}